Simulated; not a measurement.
{"formula": "La2Ni2Sn", "space_group": "Cmmm", "property": "relaxed structure and formation energy", "method": {"name": "r²SCAN", "program": "dft", "known_error": "On alloys and other crystals with few anions or none in our tests, it missed measured formation enthalpies by 0.05 eV per atom and volumes by 1.5% on average. Its competing phases and elements may have used any of our builds. Put on one zero, their energies agreed within 0.13 meV per atom in nine of ten, but about one magnetic run in fifty ended in another state."}, "notes": ["A learned potential took the relaxation's first steps, and DFT finished it. No distortion of lower symmetry was looked for, except any that an order of spins or orbitals brings, so the crystal may be unstable against one.", "The values with spin–orbit coupling rest on a further run, with no atom moved. All the others leave it out.", "The hull is built from a list of measured and predicted phases of these elements, in the same method. Most of those were relaxed by a learned potential and then loosely by DFT, which in a few left the potential's cell as it was.", "In our tests the cohesive energies of 22 transition metals missed by 0.4 eV per atom on average, and a compound carries its elements' errors in proportion.", "The states at the Fermi level are averaged over about 0.1 eV.", "The formation energy is relative to double hcp La, ferromagnetic fcc Ni and grey Sn.", "r²SCAN puts grey tin, the reference for Sn, about 0.1 eV per atom too far below white tin, the metal (against the real difference in Mehl et al., arXiv:2010.07168). So a metal's formation energy can be about 0.1 eV too high for each Sn atom, as our fit to measured intermetallics also finds, with a wide scatter. That changes its energy above the hull only where elemental Sn is a competing phase."], "structure": {"cell": {"a": 4.154, "b": 14.246, "c": 3.874}, "sites": [["La", "4i", 0, 0.1362, 0], ["Ni", "4j", 0, 0.3018, 0.5], ["Sn", "2c", 0.5, 0, 0.5]], "relaxed_in": "r²SCAN", "before_relaxation": {"source": "a calculated one from the Alexandria database", "space_group": "Cmmm", "cell": {"a": 4.077, "b": 14.405, "c": 3.938}, "sites": [["La", "4i", 0, 0.1354, 0], ["Ni", "4j", 0, 0.3026, 0.5], ["Sn", "2c", 0.5, 0, 0.5]]}}, "values": {"formation_energy_eV_per_atom": -0.517, "energy_above_hull_meV_per_atom": 58, "cohesive_energy_eV_per_atom": 4.6, "band_gap_eV": 0.0, "states_at_fermi_level_per_eV_per_atom": 0.75, "unenhanced_sommerfeld_coefficient_mJ_per_K2_per_mol_of_atoms": 1.78, "density_g_per_cm3": 7.45, "volume_Å3_per_atom": 22.92, "magnetic_order": "none", "formation_energy_with_spin_orbit_eV_per_atom": -0.521, "band_gap_with_spin_orbit_eV": 0.0, "states_at_fermi_level_with_spin_orbit_per_eV_per_atom": 0.75, "dimensions_of_bonding": 3, "is_polar": false, "nearest_neighbours_Å": {"Ni–Ni": 2.55, "Ni–Sn": 2.82, "La–Ni": 2.97}, "neighbours": {"La": "6 Ni (4 at 2.97 and 2 at 3.05 Å), 4 Sn at 3.44 Å and 5 La (2 at 3.85, 2 at 3.87 and 1 at 3.88 Å)", "Ni": "2 Ni at 2.55 Å (109° apart), 1 Sn at 2.82 Å and 6 La (4 at 2.97 and 2 at 3.05 Å)", "Sn": "2 Ni at 2.82 Å (180° apart) and 8 La at 3.44 Å"}, "shortest_distances_of_other_pairs_Å": {"Sn–Sn": 3.87}, "lowest_mixture_of_other_formulas": [{"formula": "La4Sn3", "space_group": "I-43d", "share_of_atoms": 0.467, "formation_energy_eV_per_atom": -0.931, "structure_is_by_analogy": true}, {"formula": "La2Ni7", "space_group": "P6_3/mmc", "share_of_atoms": 0.353, "formation_energy_eV_per_atom": -0.257, "structure_is_from": "the Materials Project"}, {"formula": "La7Ni16", "space_group": "I-42m", "share_of_atoms": 0.18, "formation_energy_eV_per_atom": -0.278, "structure_is_from": "the Materials Project"}], "energy_above_that_mixture_meV_per_atom": 58}, "notes_on_the_results": {"notes": ["Another structure of this formula, one built by analogy with a form of Pr₂Ni₂Sn, in space group Immm, lies 13 meV per atom below the crystal. That structure has a formation energy of −0.529 eV per atom and 22.2 Å³ per atom, and is listed with 5 atoms in its primitive cell. On its own mesh of k-points, that structure's gap is zero in r²SCAN.", "No lower state came from starting with parallel or opposed spins."]}, "run_times": {"relaxation_and_ground_state": ["The learned potential PET-OMat, first guess at the structure, which DFT may not use (5 atoms): 8 s on 4 vCPUs (AMD EPYC).", "r²SCAN single point, 12 runs: from 11 s (5 atoms, 270 k-points, light settings) to 40 s (5 atoms, 280 k-points, spin-polarised, light settings) on 4 vCPUs (Intel Xeon), summing to 4.6 min.", "r²SCAN single point (10 atoms, 144 k-points, spin-polarised, light settings): 16 s on 16 vCPUs (Intel Xeon).", "r²SCAN relaxation (5 atoms, 336 k-points, 7 steps): 28 s on 4 vCPUs (Intel Xeon).", "r²SCAN single point with band energies (5 atoms, 400 k-points, bands at 330 k-points): 28 s on 4 vCPUs (Intel Xeon).", "r²SCAN single point with density of states (5 atoms, 160 k-points, 1,280-point k-mesh for the density of states): 24 s on 4 vCPUs (Intel Xeon).", "r²SCAN+SOC single point with density of states (5 atoms, 160 k-points, 1,280-point k-mesh for the density of states): 20 s on 16 vCPUs (AMD EPYC).", "Together these used 34 vCPU-minutes."]}}